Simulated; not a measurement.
{"formula": "ScGaGe2", "space_group": "I4/mmm", "property": "relaxed structure and formation energy", "method": {"name": "r²SCAN", "program": "dft", "known_error": "On alloys and other crystals with few anions or none in our tests, it missed measured formation enthalpies by 0.05 eV per atom and volumes by 1.5% on average. Its competing phases and elements may have used any of our builds. Put on one zero, their energies agreed within 0.13 meV per atom in nine of ten, but about one magnetic run in fifty ended in another state."}, "notes": ["A learned potential took the relaxation's first steps, and DFT finished it. No distortion of lower symmetry was looked for, except any that an order of spins or orbitals brings, so the crystal may be unstable against one.", "The hull is built from a list of measured and predicted phases of these elements, in the same method. Most of those were relaxed by a learned potential and then loosely by DFT, which in a few left the potential's cell as it was.", "In our tests the cohesive energies of 22 transition metals missed by 0.4 eV per atom on average, and a compound carries its elements' errors in proportion.", "The states at the Fermi level are averaged over about 0.1 eV.", "The formation energy is relative to hcp Sc (ferromagnetic in r²SCAN, unlike the real metal; the moments lower that metal by about 40 meV per Sc atom), α-Ga and diamond Ge.", "Our list of phases has no other structure of this formula, so none was compared."], "structure": {"cell": {"a": 4.026, "c": 8.71}, "sites": [["Sc", "2a", 0, 0, 0], ["Ga", "2b", 0, 0, 0.5], ["Ge", "4d", 0, 0.5, 0.25]], "relaxed_in": "r²SCAN", "before_relaxation": {"source": "a calculated one from the Alexandria database", "space_group": "I4/mmm", "cell": {"a": 4.062, "c": 8.8}, "sites": [["Sc", "2a", 0, 0, 0], ["Ga", "2b", 0, 0, 0.5], ["Ge", "4d", 0, 0.5, 0.25]]}}, "values": {"formation_energy_eV_per_atom": -0.322, "energy_above_hull_meV_per_atom": 147, "cohesive_energy_eV_per_atom": 3.98, "band_gap_eV": 0.0, "states_at_fermi_level_per_eV_per_atom": 0.32, "unenhanced_sommerfeld_coefficient_mJ_per_K2_per_mol_of_atoms": 0.76, "density_g_per_cm3": 6.12, "volume_Å3_per_atom": 17.65, "magnetic_order": "none", "dimensions_of_bonding": 3, "is_polar": false, "nearest_neighbours_Å": {"Ge–Ge": 2.85, "Sc–Ga": 2.85}, "neighbours": {"Sc": "4 Ga at 2.85 Å and 8 Ge at 2.97 Å [cuboctahedron]", "Ga": "4 Sc at 2.85 Å and 8 Ge at 2.97 Å [cuboctahedron]", "Ge": "4 Ge at 2.85 Å, 4 Sc at 2.97 Å and 4 Ga at 2.97 Å [cuboctahedron]"}, "lowest_mixture_of_other_formulas": [{"formula": "ScGa3", "space_group": "Pm-3m", "share_of_atoms": 0.333, "formation_energy_eV_per_atom": -0.513, "structure_is_from": "the Materials Project"}, {"formula": "ScGe", "space_group": "Cmcm", "share_of_atoms": 0.333, "formation_energy_eV_per_atom": -0.895, "structure_is_from": "the Materials Project"}, {"formula": "Ge", "share_of_atoms": 0.333}], "energy_above_that_mixture_meV_per_atom": 147}, "notes_on_the_results": {"notes": ["No lower state came from starting with parallel or opposed spins."]}, "run_times": {"relaxation_and_ground_state": ["The learned potential PET-MAD, first guess at the structure, which DFT may not use (4 atoms): 12 s on 4 vCPUs (AMD EPYC).", "r²SCAN single point, 8 runs: from 4 s (4 atoms, 128 k-points, spin-polarised) to 20 s (8 atoms, 216 k-points, spin-polarised, light settings) on 4 vCPUs, summing to 85 s.", "r²SCAN relaxation (4 atoms, 600 k-points, 5 steps): 5 s on 4 vCPUs (AMD EPYC).", "r²SCAN relaxation (4 atoms, 3,200 k-points, 5 steps): 12 s on 16 vCPUs (Intel Xeon).", "r²SCAN single point with band energies (4 atoms, 600 k-points, bands at 278 k-points): 13 s on 4 vCPUs (Intel Xeon).", "Together these used 11 vCPU-minutes."]}}